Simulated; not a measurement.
{"formula": "KPuH2Br8", "space_group": "P-1", "property": "relaxed structure and formation energy", "method": {"name": "r²SCAN+rVV10", "program": "dft", "known_error": "On molecular and organic crystals with hydrogen in our tests, none with a Hubbard U, it put 14 formation energies 0.1 eV per atom below their measured enthalpies, and made volumes 5% too small, on average."}, "notes": ["A learned potential took the relaxation's first steps, and DFT finished it. No distortion of lower symmetry was looked for, except any that an order of spins or orbitals brings, so the crystal may be unstable against one.", "The values with spin–orbit coupling rest on a further run, with no atom moved and the spins started along c. All the others leave it out. With Pa to Cm we haven't tested the coupling's effect on the formation energy against measurement, and it can differ much between functionals and between programs.", "The hull is built from a list of measured and predicted phases of these elements, in the same method. Most of those were relaxed by a learned potential and then loosely by DFT, which in a few left the potential's cell as it was.", "In our tests the cohesive energies of Th to Cm missed by up to 1 eV per atom.", "The density takes Pu's mass number as 244.", "A label such as Br1 counts that element's sites, in the structure's order.", "Our list of phases has no other structure of this formula, so none was compared.", "A partly filled 5f shell has several states in r²SCAN, and a calculation can end in one that is up to 0.1 eV per atom above the lowest, with another gap and another ranking of the magnetic orders.", "The moments on plutonium are the spins alone, without the orbital moment, which opposes the spin and is usually as large or larger. The real moments on plutonium, and their order, may be quite different, or they may vanish.", "Plutonium has no stable isotope, so this crystal is radioactive.", "Its gap is called direct or indirect in the zone of the magnetic cell, which is twice as large as the crystal's primitive cell and folds its bands. r²SCAN puts the filled 5f levels of plutonium too high and the empty ones too low, so the real gap may be much wider than r²SCAN's, as it was by 1.5 to 2 eV in our tests of three dioxides.", "r²SCAN+rVV10 can choose the wrong magnetic order, or give one to a crystal that really has none."], "caution": "Some of these results are doubtful; see the notes after them.", "structure": {"cell": {"a": 6.686, "b": 6.967, "c": 9.131, "alpha": 114.07, "beta": 94.02, "gamma": 101.88}, "sites": [["K", "1a", 0, 0, 0], ["Pu", "1b", 0, 0, 0.5], ["H", "2i", 0.4614, 0.5324, 0.7982], ["Br", "2i", 0.0592, 0.7086, 0.2143], ["Br", "2i", 0.1525, 0.79, 0.6513], ["Br", "2i", 0.3807, 0.2506, 0.5405], ["Br", "2i", 0.5107, 0.7311, 0.9485]], "relaxed_in": "r²SCAN+rVV10", "before_relaxation": {"source": "a calculated one from the Alexandria database", "space_group": "P-1", "cell": {"a": 7.378, "b": 8.125, "c": 9.392, "alpha": 112.99, "beta": 90.28, "gamma": 113.44}, "sites": [["K", "1a", 0, 0, 0], ["Pu", "1b", 0, 0, 0.5], ["H", "2i", 0.4469, 0.5515, 0.7915], ["Br", "2i", 0.0613, 0.7746, 0.2229], ["Br", "2i", 0.0984, 0.8024, 0.6372], ["Br", "2i", 0.3905, 0.2666, 0.5699], ["Br", "2i", 0.4894, 0.7318, 0.9354]]}}, "values": {"formation_energy_eV_per_atom": -1.036, "energy_above_hull_meV_per_atom": 62, "cohesive_energy_eV_per_atom": 2.8, "band_gap_eV": 0.86, "gap_is_direct": true, "least_direct_gap_eV": 0.86, "density_g_per_cm3": 4.1, "volume_Å3_per_atom": 31.2, "magnetic_order": "antiferromagnetic", "kind_of_order_is_decided_in_this_method": true, "net_moment_μB_per_formula_unit": 0.0, "formation_energy_with_spin_orbit_eV_per_atom": -1.058, "band_gap_with_spin_orbit_eV": 0.95, "dimensions_of_bonding": 1, "is_polar": false, "nearest_neighbours_Å": {"H–Br": 1.45, "Pu–Br": 2.67, "K–Br": 3.25}, "neighbours": {"K": "6 Br (2 at 3.25, 2 at 3.31 and 2 at 3.40 Å)", "Pu": "6 Br (2 at 2.67, 2 at 2.68 and 2 at 2.69 Å) [PuBr₆ octahedron]", "H": "1 Br at 1.45 Å, facing 1 Br at 2.30 Å (Br–H···Br 171°)", "Br1 and Br2": "1 Pu at 2.67 to 2.69 Å and 1 K at 3.25 to 3.40 Å", "Br3": "1 H at 2.30 Å (bonded to another atom) and 1 Pu at 2.68 Å", "Br4": "1 H at 1.45 Å and 1 K at 3.31 Å"}, "lowest_mixture_of_other_formulas": [{"formula": "K2PuBr6", "space_group": "P2_1/c", "share_of_atoms": 0.375, "formation_energy_eV_per_atom": -1.814, "structure_is_from": "Alexandria"}, {"formula": "HBr", "space_group": "Cmc2_1", "share_of_atoms": 0.333, "formation_energy_eV_per_atom": -0.264, "structure_is_from": "the Materials Project"}, {"formula": "PuBr4", "space_group": "C2/c", "share_of_atoms": 0.208, "formation_energy_eV_per_atom": -1.583, "structure_is_by_analogy": true}, {"formula": "Br2", "share_of_atoms": 0.083}], "energy_above_that_mixture_meV_per_atom": 62}, "notes_on_the_results": {"notes": ["The crystal's relaxation moved far from the starting structure.", "The strongest bonds, judged by their lengths, form chains, and the shortest contact between those is H–Br at 2.30 Å. Between atoms other than H it is Br–Br at 3.51 Å.", "The formation energy is relative to bcc K, distorted δ-Pu (not its usual form, antiferromagnetic in r²SCAN+rVV10, unlike the real metal), H₂ molecules and solid Br₂."]}, "run_times": {"relaxation_and_ground_state": ["The learned potential PET-OMat, first guess at the structure, which DFT may not use (12 atoms): 10 s on 4 vCPUs (AMD EPYC).", "r²SCAN+rVV10 single point, 20 runs (spin-polarised): from 17 s (12 atoms, 72 k-points, light settings) to 7.6 min (12 atoms, 144 k-points) on 16 vCPUs, summing to 39 min.", "r²SCAN+rVV10 single point (24 atoms, 60 k-points, spin-polarised): 4.9 min on 32 vCPUs (AMD EPYC).", "r²SCAN+rVV10 relaxation, 5 runs (spin-polarised): from 2.1 min (24 atoms, 60 k-points, 2 steps) to 18 min (12 atoms, 48 k-points, 27 steps) on 16 vCPUs, summing to 34 min.", "r²SCAN+rVV10 relaxation, 2 runs (24 atoms, spin-polarised): 5.0 min (60 k-points, 2 steps) and 15 min (36 k-points, 11 steps) on 32 vCPUs (Intel Xeon).", "r²SCAN+rVV10 single point with band energies, 3 runs (24 atoms, spin-polarised): from 1.8 min (18 k-points, bands at 13 k-points) to 8.8 min (60 k-points, bands at 64 k-points) on 16 vCPUs, summing to 14 min.", "r²SCAN+rVV10+SOC single point with band energies (24 atoms, 18 k-points, bands at 13 k-points): 5.6 min on 16 vCPUs (AMD EPYC).", "Together these used 38 vCPU-hours."]}}